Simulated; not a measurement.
{"formula": "Nb2GaC", "space_group": "P6_3/mmc", "property": "a calculation that gave no result", "of": {"calculation": "a search for hops in a learned potential", "settings": {"ion": "Nb", "by": "vacancy"}}, "method": {"name": "a search for hops in a learned potential, for the crystal as relaxed in r²SCAN", "program": "UPET 0.3.1, and the DFT code"}, "structure": {"cell": {"a": 3.139, "c": 13.551}, "sites": [["Nb", "4f", "1/3", "2/3", 0.59], ["Ga", "2c", "1/3", "2/3", 0.25], ["C", "2a", 0, 0, 0]], "relaxed_in": "r²SCAN", "starting_structure": "a calculated one from the Materials Project"}, "ground_state": {"method": "r²SCAN", "program": "dft", "energy_above_hull_meV_per_atom": 0, "magnetic_order": "none"}, "notes_on_the_results": {"notes": ["No barrier is given for Nb by vacancies in all three directions, since the lowest path that was found between Nb's own sites needs a hop of 4.34 Å, while Ga's lie 2.83 Å from them, so that a cycle of jumps through those, which isn't tried, may be lower. So DFT had no sound path to calculate. The search ran in the learned potential PET-MAD, in a supercell of 72 atoms that repeats every 9.4 Å, with the crystal's lattice held. The vacancy and its saddles were then relaxed again in a cell of 288 atoms (16.5 Å), whose energies are given. Energies are counted from the vacancy's lowest form. The hops are one of 3.14 Å along a, with its saddle at 4.13 eV; one of 4.34 Å along c, at 4.37 eV; one of 3.04 Å along ⟨2 −2 1⟩, at 4.40 eV; one of 5.35 Å, at 5.53 eV; one of 4.37 Å, at 5.57 eV (8.51 in the smaller cell). As the potential relaxes them, without DFT, the hops that it followed to a saddle cross the crystal in all three directions at 4.40 eV, which fails a check and may be far off. That figure doesn't count as a value. Every barrier, place, length and energy here, but the perfect crystal's, comes from structures that the learned potential relaxed and DFT didn't. In the supercell the potential has 4.15 eV for the saddle that limits its own easiest path, and on the same structures, with no atom moved, a second potential, PET-OMat, has 4.27 eV."]}, "run_times": {"this_calculation": ["The learned potential PET-MAD, relaxations and nudged elastic bands for a vacancy's hops (71 atoms, at least 5 paths, minima and saddles relaxed again with 287 atoms): 12 min on 16 vCPUs (AMD EPYC)."]}}